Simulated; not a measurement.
{"formula": "Cs2AgScBr6", "space_group": "Fm-3m", "property": "refractive index and optical absorption", "method": {"name": "r²SCAN+rVV10 by independent particles, moved to HSE06's gap, without excitons, local fields, phonons or spin–orbit coupling", "program": "dft", "known_error": "In our tests on 54 crystals with direct gaps over 1.2 eV, it missed the refractive index measured below the gap by 3% on average, while Abbe numbers were about a quarter too high, and absorption near the edge was often only half the measured."}, "notes": ["The onsets rest on HSE06's gap, which is too narrow in such halides, and leave out excitons, which lower a real edge and so take back part of that error. In our tests on five, that gap lay from 1.5 eV under the measured edge of absorption to 0.3 above it.", "The remaining notes are on the crystal's structure and ground state.", "r²SCAN+rVV10 puts Cu's and Ag's filled d levels too high, so such a compound's gap is typically 1 to 2 eV too narrow, and can close."], "caution": "Some of these results are doubtful; see the notes after them.", "structure": {"cell": {"a": 10.91}, "sites": [["Cs", "8c", 0.25, 0.25, 0.25], ["Ag", "4a", 0, 0, 0], ["Sc", "4b", 0.5, 0.5, 0.5], ["Br", "24e", 0.2578, 0, 0]], "relaxed_in": "r²SCAN+rVV10", "starting_structure": "a calculated one from the Materials Project"}, "values": {"refractive_index_at_long_wavelengths": 1.9, "electronic_permittivity": 3.6, "refractive_index_at_589_nm": 1.95, "abbe_number": 23, "onset_of_direct_absorption_at_1_per_μm_eV": 4.3, "onset_above_band_gap_eV": 0.17, "onset_of_direct_absorption_at_10_per_μm_eV": 4.37, "direct_absorption_at_589_nm_per_μm": 0, "efficiency_of_an_ideal_solar_cell_0.5_μm_thick_by_direct_absorption_percent": 0.0}, "ground_state": {"method": "r²SCAN+rVV10", "program": "dft", "energy_above_hull_meV_per_atom": 0, "magnetic_order": "none"}, "notes_on_the_results": {"notes": ["Every transition is moved up by 1.09 eV, which makes the least direct gap 4.30 eV, as in HSE06. The band gap in HSE06 is 4.13 eV, and without phonons nothing is absorbed between the two.", "The transition across r²SCAN+rVV10's least direct gap, at L, is weak: its Kane energy 2|p|²/m is 0.57 eV, as a mean over polarisations. That is summed over the 2 transitions within about 0.03 eV of the lowest. The first transition at that point whose mean Kane energy is 1 eV or more lies 1.01 eV higher. But absorption is strong just above that gap, so the transition across the least direct gap doesn't describe the edge.", "Up to 11 eV, the mean ε₂, smoothed by 0.1 eV, has peaks of 1.2 at 4.5 eV, 7.2 at 5.5 eV and 4.8 at 8.8 eV.", "Spin–orbit coupling, which is left out, narrows the band gap by 0.08 eV, and may move the onsets by as much."]}, "run_times": {"this_property": ["HSE06 single point with band energies (10 atoms, 16 k-points, bands at 2 k-points): 8 s on 16 vCPUs (AMD EPYC).", "r²SCAN+rVV10 single point with independent-particle optics (10 atoms, 4×4×4 k-mesh, 107 bands, k·p interpolation between the k-points): 25 s on 4 vCPUs (AMD EPYC).", "r²SCAN+rVV10 single point with independent-particle optics (10 atoms, 4×4×4 k-mesh, 1 k-point for the optics, 29 empty bands): 14 s on 4 vCPUs (AMD EPYC).", "Together these used 4.7 vCPU-minutes."]}}